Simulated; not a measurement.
{"formula": "V3CoN", "space_group": "Cmcm", "property": "plasma frequency and Fermi velocity", "method": {"name": "r²SCAN", "program": "The DFT code and BoltzTraP2 26.3.1", "known_error": "In our tests on 28 metals, its plasma frequencies missed the measured ones by 13% in the median and were mostly too high, most of all in the magnets Fe and FeSn, at 1.7 and 2.6 times the measured."}, "notes": ["BoltzTraP2 interpolated the bands from 2835 irreducible k-points. The sums over the Fermi surface are at 300 K, without spin–orbit coupling. The plasma frequency is Drude's, unscreened. All electrons are taken to have one mean free path λ, which isn't calculated. Correlations that make electrons heavier are left out.", "These are the figures of the magnetic order that is given, and can change much with that order.", "The remaining notes are on the crystal's structure and ground state.", "r²SCAN can give a metal moments that are too large, or that the real one lacks, and can choose the wrong order."], "values": {"plasma_frequency_eV": 1.75, "rms_fermi_velocity_1e5_m_per_s": 1.49, "resistivity_times_mean_free_path_1e-16_ohm_m2": 26.0, "lowest_plasma_frequency_eV": 1.29, "highest_plasma_frequency_eV": 2.32, "resistivity_times_mean_free_path_along_best_axis_1e-16_ohm_m2": 15.9, "resistivity_times_mean_free_path_along_worst_axis_1e-16_ohm_m2": 45.3}, "structure": {"cell": {"a": 2.867, "b": 10.003, "c": 7.713}, "sites": [["V", "4c", 0, 0.0462, 0.25], ["V", "8f", 0, 0.3675, 0.0477], ["Co", "4c", 0, 0.7438, 0.25], ["N", "4a", 0, 0, 0]], "relaxed_in": "r²SCAN", "starting_structure": "a calculated one from the Open Quantum Materials Database"}, "ground_state": {"method": "r²SCAN", "program": "dft", "energy_above_hull_meV_per_atom": 74, "magnetic_order": "antiferromagnetic"}, "notes_on_the_results": {"notes": ["The plasma frequency is 2.32 eV along a, 1.46 along c and 1.29 along b, with a root mean square of 1.75. On their own k-mesh, these sums have 0.58 states per eV and atom at the Fermi level.", "The resistivity times λ is 15.9 × 10⁻¹⁶ Ω m² along a, 32.9 along c and 45.3 along b, with a harmonic mean of 26.0."]}, "run_times": {"this_property": ["r²SCAN single point with band energies, 17 runs (20 atoms, 450 k-points, spin-polarised): from 39 s (bands at 358 k-points) to 1.8 min (bands at 405 k-points) on 16 vCPUs, summing to 19 min.", "BoltzTraP2, band interpolation and Boltzmann transport, 5 runs (20 atoms, 24 bands): from 4 s (180 irreducible k-points) to 56 s (2,835 irreducible k-points) on 4 vCPUs, summing to 85 s.", "Together these used 5.1 vCPU-hours."]}}